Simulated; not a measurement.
{"formula": "La6AgTe8", "space_group": "R-3", "property": "plasma frequency and Fermi velocity", "method": {"name": "r²SCAN+rVV10", "program": "The DFT code and BoltzTraP2 26.3.1", "known_error": "In our tests on 28 metals, its plasma frequencies missed the measured ones by 13% in the median and were mostly too high, most of all in the magnets Fe and FeSn, at 1.7 and 2.6 times the measured."}, "notes": ["BoltzTraP2 interpolated the bands from 650 irreducible k-points. The sums over the Fermi surface are at 300 K, without spin–orbit coupling. The plasma frequency is Drude's, unscreened. All electrons are taken to have one mean free path λ, which isn't calculated. Correlations that make electrons heavier are left out.", "These are the figures of the magnetic order that is given, and can change much with that order."], "caution": "The crystal's structure or ground state is in some doubt; see the notes after the results.", "values": {"plasma_frequency_eV": 1.66, "rms_fermi_velocity_1e5_m_per_s": 2.8, "resistivity_times_mean_free_path_1e-16_ohm_m2": 53.8, "lowest_plasma_frequency_eV": 1.41, "highest_plasma_frequency_eV": 2.07, "resistivity_times_mean_free_path_along_best_axis_1e-16_ohm_m2": 39.7, "resistivity_times_mean_free_path_along_worst_axis_1e-16_ohm_m2": 65.5, "spin_polarisation_of_current_percent": 3}, "structure": {"cell": {"a": 9.496, "c": 19.273}, "sites": [["Ag", "3a", 0, 0, 0], ["La", "18f", 0.004, 0.3816, 0.9229], ["Te", "6c", 0, 0, 0.3328], ["Te", "18f", 0.0062, 0.2726, 0.0905]], "relaxed_in": "r²SCAN+rVV10", "starting_structure": "a calculated one from the Alexandria database"}, "ground_state": {"method": "r²SCAN+rVV10", "program": "dft", "energy_above_hull_meV_per_atom": 119, "magnetic_order": "ferromagnetic", "kind_of_order_is_decided_in_this_method": false}, "notes_on_the_results": {"notes": ["The plasma frequency is 1.41 eV in the ab plane and 2.07 along c, with a root mean square of 1.66.", "The resistivity times λ is 65.5 × 10⁻¹⁶ Ω m² in the ab plane and 39.7 along c, with a harmonic mean of 53.8.", "The mean plasma frequency is 1.19 eV for the majority spin and 1.16 eV for the minority spin, which add in squares. In these sums the two spins have 0.20 and 0.26 states per eV and atom, with root-mean-square velocities of 3.04 and 2.59 × 10⁵ m/s. With one relaxation time, the current's spin polarisation is 3%, in favour of the majority spin.", "The remaining notes are on the crystal's structure and ground state.", "The magnetic order is undecided, since the lowest states are too close to rank with confidence. DFT often gives a metal weak moments that the real one lacks, so this one's may not be real."]}, "run_times": {"this_property": ["r²SCAN+rVV10 single point with band energies, 7 runs (15 atoms, 6×6×6 k-mesh, spin-polarised): from 63 s (bands at 30 k-points) to 4.7 min (bands at 650 k-points) on 16 vCPUs (Intel Xeon), summing to 23 min.", "BoltzTraP2, band interpolation and Boltzmann transport, 4 runs (15 atoms, 9 bands): from 3 s (30 irreducible k-points) to 8 s (650 irreducible k-points) on 4 vCPUs (AMD EPYC), summing to 17 s.", "Together these used 6.1 vCPU-hours."]}}